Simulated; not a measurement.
{"formula": "CaRh3O4", "space_group": "Pm-3n", "property": "Bader charges", "method": {"name": "r²SCAN, with Bader's analysis of the density", "program": "our DFT code", "known_error": "In our tests on over 100 crystals, our DFT code's and VASP's mean charges of an element differed by 0.01 e in the median, and by about 0.3 e at most, in perchlorates, where our DFT code's match a calculation with all the electrons."}, "notes": ["A Bader charge is not an oxidation state: in a salt it's usually smaller, and in an alloy it also counts how the atoms share the space.", "Our own script averages the atoms' charges, and gives any maximum of the density on a bond between two like atoms of a non-metal or metalloid to those atoms.", "Electrons between the atoms, as in an electride, count as an atom's unless the density has a maximum there.", "The remaining notes are on the crystal's structure and ground state.", "Without a U, r²SCAN can turn an insulating oxide or halide with moments into a metal.", "r²SCAN can give a metal moments that are too large, or that the real one lacks, and can choose the wrong order."], "caution": "The crystal's structure or ground state is in some doubt; see the notes after the results.", "structure": {"cell": {"a": 5.685}, "sites": [["Ca", "2a", 0, 0, 0], ["Rh", "6c", 0.25, 0, 0.5], ["O", "8e", 0.25, 0.25, 0.25]], "relaxed_in": "r²SCAN", "starting_structure": "a calculated one from the Alexandria database"}, "values": {"mean_charges_e": {"Ca": 1.57, "Rh": 0.89, "O": -1.06}, "mean_basin_volumes_Å3": {"Ca": 10.6, "Rh": 14.2, "O": 9.7}}, "ground_state": {"method": "r²SCAN", "program": "our DFT code", "energy_above_hull_meV_per_atom": 39, "magnetic_order": "ferromagnetic", "kind_of_order_is_decided_in_this_method": false}, "notes_on_the_results": {"notes": ["The remaining notes are on the crystal's structure and ground state.", "The magnetic order is undecided, since a rougher run with opposed spins, which are slight within the atomic spheres, ended near or below parallel spins and wasn't followed up."]}, "run_times": {"this_property": ["Our DFT code, r²SCAN single point with Bader charges (16 atoms, 500 k-points, spin-polarised): 45 s on 4 vCPUs (AMD EPYC)."]}}